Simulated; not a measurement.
{"formula": "La2MgNi2", "space_group": "P4/mbm", "property": "electron–phonon coupling and superconductivity", "method": {"name": "Harmonic phonons and their coupling to the electrons by linear response in r²SCAN, without spin–orbit coupling, and then the isotropic Eliashberg equations, with an assumed μ* of 0.13, the conventional value (arXiv:cond-mat/9604124), which we take at the phonons' root mean square energy", "program": "dft", "known_error": "In our tests on 39 superconductors it gave 0.3 to 5.5 times the measured transition temperature, and typically 1.3 times, on 20 its λ was typically 1.5 times the value inferred from experiment, and a few metals that hardly superconduct, or don't, got transitions of up to 12 K."}, "notes": ["The mesh of phonons stands for a supercell 13 Å wide. The electrons' smearing of 0.4 eV, with which the phonons were calculated, can hide a weak charge-density wave. For the sums over the Fermi surface, the phonons and their coupling were interpolated onto a much denser mesh.", "In our test, V and two compounds of Ni got three to five times their measured transitions, and other crystals that are rich in V, Cr or Ni may too.", "Our own script gets the gap at 0 K, which is Δ and not 2Δ, from the isotropic transition by Mitrović's fit, the coherence length from that gap, and the penetration depth from λ and the plasma energy, as means over directions for a crystal without defects."], "caution": "Some of these results are doubtful; see the notes after them.", "structure": {"cell": {"a": 7.632, "c": 3.89}, "sites": [["La", "4g", 0.1732, 0.6732, 0], ["Mg", "2b", 0, 0, 0.5], ["Ni", "4h", 0.3809, 0.8809, 0.5]], "relaxed_in": "r²SCAN", "starting_structure": "a calculated one from the Materials Project"}, "values": {"electron_phonon_coupling_lambda": 0.64, "lambda_by_the_element_that_moves": {"La": 0.3, "Mg": 0.05, "Ni": 0.29}, "three_lowest_branches_share_of_lambda_percent": 18, "most_strongly_coupled_share_of_the_zone_that_gives_half_of_lambda_percent": 45, "superconducting_temperature_K": 2.0, "superconducting_temperature_at_other_mu_star_K": {"0.10": 2.8, "0.16": 1.3}, "superconducting_temperature_anisotropic_K": 2.0, "superconducting_temperature_by_mcmillans_formula_K": 2.2, "superconducting_temperature_by_allen_and_dynes_formula_K": 2.2, "superconducting_gap_meV": 0.31, "gap_spread_percent": 35, "london_penetration_depth_nm": 76, "coherence_length_nm": 160, "sommerfeld_coefficient_with_phonon_enhancement_mJ_per_K2_per_mol_of_formula_units": 13, "states_of_both_spins_at_fermi_level_per_eV_per_atom": 0.69, "plasma_energy_eV": 3.3, "root_mean_square_fermi_speed_1e6_m_per_s": 0.37, "coupling_weighted_logarithmic_mean_phonon_energy_meV": 9.4, "coupling_weighted_root_mean_square_phonon_energy_meV": 11, "lambda_times_mean_square_phonon_energy_meV2": 77, "phonon_energy_below_which_half_of_lambda_lies_meV": 9.5, "highest_phonon_energy_meV": 26}, "ground_state": {"method": "r²SCAN", "program": "dft", "energy_above_hull_meV_per_atom": 0, "magnetic_order": "none"}, "notes_on_the_results": {"notes": ["The anisotropic transition temperature is from equations that let the gap vary over the Fermi surface, and follow the density of states away from the Fermi level. At a quarter of that temperature, the middle 90% of the states at the Fermi level have gaps of 0.25 to 0.36 meV, a spread of 35% of their mean.", "With an eighth of the points on the mesh for the Fermi surface, λ comes out 2% lower, and the transition 0.1 K lower. The full mesh's density of states is within 3% of the converged one. The phonons' own mesh wasn't refined. At q = (0.5, 0, 0) and q = (0.5, 0, 0.5) in the reciprocal axes of the cell that is given, where a distortion would double the primitive cell, the phonons are merely interpolated, so an instability there could be missed.", "The remaining notes are on the crystal's structure and ground state.", "Learned potentials relaxed some other structures of this formula and put them higher, and DFT didn't calculate them, so one may still be lower."]}, "run_times": {"this_property": ["r²SCAN single point, 2 runs (10 atoms): 9 s (54 k-points) and 29 s (400 k-points) on 4 vCPUs (AMD EPYC).", "r²SCAN relaxation (10 atoms, 160 k-points, 2 steps): 19 s on 4 vCPUs (AMD EPYC).", "r²SCAN DFPT electron–phonon coupling with its ground state, Boltzmann resistivity and Eliashberg equations (10 atoms, 64 k-points, 8-point q-mesh, 1,728-point fine k- and q-mesh): 53 min on 60 vCPUs (Intel Xeon).", "Together these used 53 vCPU-hours."]}}